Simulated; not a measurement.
{"film": "amorphous In–Zn oxide (In:Zn = 1:3)", "defect": "one added H", "series": "Added H atoms in amorphous In–Zn oxide (In:Zn = 1:3), from site to site", "method": "Plane-wave PAW DFT in our DFT code, at the one k-point (¼, ¼, ¼) and at the film's own fixed lattice. r²SCAN found the structures, with the middle of a smooth cutoff at 330 eV in the searches and then at 540 eV. HSE06, DD-PBE0 and HISS are single points at those structures, at 510 eV. DD-PBE0 has 1/ε∞ = 0.252 of exact exchange, by the film's calculated ε∞, and HISS is a double range-separated hybrid. An even number of electrons was relaxed without spin, and then tested for a lower magnetic state in r²SCAN, but in the hybrids only at saddles with a narrow gap. \"HSE06, relaxed\" is no single point, but has each structure converged again in HSE06. At each charge DFT relaxed starting structures about the site, and for a full shell that stayed there a learned potential proposed more. The lowest form at the site was taken, which needn't be the lowest in the cell. Where hops were searched, it then settled, step by step, into any lower minimum that it reaches with its electrons kept, either over less than 0.2 eV or, if that minimum is no hop away, by a way no higher than its lowest hop. Values are for the settled form unless they say otherwise. H was searched throughout one sphere, of radius 3.5 Å about an O, so its forms lie at different places. At +1 it's a hydroxyl. At −1 it was searched as H⁻ on metal, and separately as a hydroxyl beside two electrons that metals trap within 4.2 Å of the H, and a level takes the lower of those in each method unless it says otherwise. That second search mostly began by drawing two metals together as the O between them made way. It had no learned potential, hops or settling, so how fast its form arises is unknown, and charge 0 wasn't started from it. A hop moves an O or H by over 1.5 Å to another site, or changes what an H is bonded to. It keeps any trapped electrons at every minimum and saddle on its way, and in r²SCAN has a barrier back of at least 0.15 eV. Its barrier is r²SCAN's highest saddle over the start, with no zero-point energy or correction for images. Where it has several, those within 0.1 eV of that one were tested too, and some lower ones, as where its prefactor is large. Its rate adds the waiting time over any of them that lengthens the wait by a quarter or more in some method. An untested one may still be the slowest. A rate is along that one way, and counts no time in any minimum but the start. A hop's end may fall further. A single hop may be undone, so these aren't the activation energies of diffusion. Climbing-image nudged elastic bands (NEBs) ran towards the likeliest neighbouring minima. A saddle was sought at each hump, and any that converged was relaxed down both sides, until saddles, or NEBs with no hump, joined the two ends, or a few rounds had run. The lowest hops found are given, with each sort of end in turn. Rates are from harmonic transition-state theory with quantum modes and no thermal expansion, times Skodje and Truhlar's tunnelling factor for a parabolic barrier. A prefactor is one saddle's rate divided by exp(−barrier/kT), so it includes the zero-point energy, which the barrier leaves out. Every method's rate has r²SCAN's prefactor, in which any other mode within 15 cm⁻¹ of zero counts as 15. The modes are the whole cell's, at the lower cutoff. Structures and charges are r²SCAN's. In, Ga and Zn count as bonded to O within 2.65, 2.35 and 2.5 Å, and to H within 2.45, 2.2 and 2.25. A bond to O is broken or made if it passes that by 0.15 Å on both sides. Coordinates are in Å from the O, the vacant site, the H or the middle of two H.", "film's_making": "The film is modelled by 7 cubic, periodic and stoichiometric cells of 153 atoms, with no surface and no hydrogen of their own. A learned potential cooled each from a melt, at 30 K/ps from 1,900 to 700 K, at no pressure. Most compositions were cooled more slowly, but those like this one then tend to crystallise. 3 more of this film's cells were dropped for beginning to crystallise. r²SCAN relaxed the cells to zero pressure, though a cube keeps a shear stress of about 1 GPa, and aged them: it put a vacancy (neutral, and +2) or a proton at each O, or a hydride beside each metal atom, relaxed, undid that and relaxed again, and kept any form that was over 0.04 eV lower with no O–O or metal–metal bond. A wider search can still find lower ones. A sputtered or ALD film isn't made so, and its structure may differ.", "known_errors": "At 34 sites r²SCAN's search was repeated with twice the effort and another seed. Of their 50 lowest barriers, 37 stayed within 0.05 eV. The rest moved by a median of 24%, and three several-fold, mostly as the defect began in another form. At the full cutoff and with opposite finite differences, 12 hops' r²SCAN prefactors moved by 0.08 of a decade (root mean square; 20%), but the harmonic approximation itself wasn't tested. Converged again in cells eight times as large, in r²SCAN at the lower cutoff, 61 barriers moved by 0.10 eV (root mean square; 12% of their mean), and most where the defect rearranges the film widely. Nine more had saddles whose filled level lay over r²SCAN's conduction edge or within 0.3 eV of it, and at least four of those ionised. Even with their electrons kept at the defect, the nine fell by 25% on average (17% in HSE06 at those structures), and two by over 75%. At the same structures, 31 r²SCAN barriers differed in VASP by 0.05 eV (root mean square; 6%). Against the RPA at the same structures, 36 barriers of defects with H were on average 12% lower in r²SCAN, and 7 to 8% in HSE06 and DD-PBE0, while HISS's scattered by 12%. For 24 of bare vacancies, the root mean square difference was 5% in HSE06 and DD-PBE0, 10% in r²SCAN and 14% in HISS. ", "lab_check": "We found no measurement of single hops in a film, or of H⁻'s, so only H⁺'s long-range diffusion was tested. For H⁺ in crystalline In₂O₃, HSE06's diffusivity at 450 °C was 6 times the measured one, within our bar of 30 times, but its activation energy was 44% (0.21 eV) too high, which misses our bar of 25%. In amorphous InGaZnO₄, HSE06's diffusivity (a geometric mean of eight cells) was off from four measured ones by a factor of 12 (from the logarithms' root mean square), within the bar of 30, being about 12 times too low at 100 °C and 19 times too high at 400. Its activation energy was 54% (0.44 eV) over the slope through those four, which misses the bar of 25%, and the other methods' were 46 to 68% over. The search was widened after the first comparison, in which HSE06 had a factor of 14 and 61%. The four are from one study, by way of a later paper's figure, of films rich in H whose ratio we took to be 1:1:1, and don't lie on one line: deuterium's slope up to 200 °C is 0.89 eV, and H's from 300 °C is 1.29. In crystalline ZnO, where we set no bar as measured slopes disagree, HSE06's diffusivity at 300 °C was about 85 times two measured ones, which traps may lower. Models of films' anneals and transistors' drift that were built on like calculations have missed their tests against measurements.", "cell": {"atoms": "In18 Zn54 O81", "side_Å": 12.36, "film's_density_g/cm³": 6.03}, "site": "cell 4, site 120, an O that was chosen at random, apart from its cell's others", "charges": [{"charge": "+1", "start": {"hydrogen_is": "a hydroxyl", "hydrogen": [{"nearest_O_Å": 0.981, "next_O_Å": 1.93, "between_those_O_Å": 2.87, "nearest_O's_metals": "Zn at 1.96 Å (4 O), Zn at 2.10 Å (5 O), Zn at 2.13 Å (4 O)", "Bader_charge_e": 0.59}]}, "search": "15 relaxations at neighbouring places, 38 NEBs and 48 saddles, after pooling with another search in this cell", "hops": [{"hop": "the proton moves to another O", "saddles_on_the_way": 3, "at_the_highest": "a rearrangement on the way", "H_moves_Å": [1.67], "film's_change": {"furthest_move": "Zn by 1.18 Å", "move_over_0.5_Å": "4 Zn and 2 O", "bonds_broken": "7 Zn–O", "bonds_made": "8 Zn–O"}, "saddle": {"its_unstable_mode_moves_most": "Zn", "hydrogen": [{"nearest_O_Å": 0.971, "next_O_Å": 2.66, "between_those_O_Å": 3.61, "nearest_O's_metals": "Zn at 2.01 Å (4 O), Zn at 2.04 Å (4 O), Zn at 2.05 Å (3 O)", "Bader_charge_e": 0.57}], "moving_O's_metals": "Zn at 1.93 Å (4 O), Zn at 2.07 Å (5 O), In at 2.10 Å (5 O), Zn at 2.16 Å (5 O)", "atoms_within_3.5_Å_of_the_moving_O_xyz": "O 0.00 0.00 0.00; Zn 0.61 -1.04 -1.51; Zn -0.82 1.77 -0.69; In -0.18 0.54 2.02; Zn -1.86 -1.09 0.05; O -2.34 0.57 -1.25; O -1.56 -1.09 2.09; O -0.85 2.40 1.25; H 1.53 2.53 0.07; O 1.88 0.88 2.18; O 0.11 1.80 -2.44; O 1.63 -2.53 -0.53; O -1.44 -2.56 -1.06; Zn 3.00 0.61 0.67; O 2.45 -0.19 -2.04; O -0.43 -0.97 -3.14; O 2.41 2.33 -0.29; Zn 2.03 1.69 -2.19", "imaginary_wavenumber_cm⁻¹": 60}, "end": {"hydrogen_is": "a hydroxyl", "hydrogen": [{"nearest_O_Å": 0.97, "next_O_Å": 2.67, "between_those_O_Å": 3.63, "nearest_O's_metals": "Zn at 2.01 Å (4 O), Zn at 2.05 Å (4 O), Zn at 2.13 Å (4 O)", "Bader_charge_e": 0.57}]}, "end_over_the_start_eV": {"r²SCAN": 0.69, "HSE06": 0.76, "DD-PBE0": 0.77, "HISS": 0.77, "HSE06, relaxed": 0.75}, "barrier_eV": {"r²SCAN": 0.92, "HSE06": 0.96, "DD-PBE0": 0.97, "HISS": 1.0, "HSE06, relaxed": 0.96}, "barrier's_range_across_methods": {"eV": 0.08, "percent_of_their_mean": 8}, "zero-point_change_eV": -0.01, "rates": {"100 °C": {"prefactor_THz": 35.0, "log10_of_the_rate_per_second": {"r²SCAN": 1.1, "HSE06": 0.5, "DD-PBE0": 0.5, "HISS": 0.0, "HSE06, relaxed": 0.5}, "range_in_decades": 1.1, "H's_rate_over_D's": 1.0}, "250 °C": {"prefactor_THz": 37.0, "log10_of_the_rate_per_second": {"r²SCAN": 4.7, "HSE06": 4.3, "DD-PBE0": 4.2, "HISS": 3.9, "HSE06, relaxed": 4.3}, "range_in_decades": 0.8, "H's_rate_over_D's": 1.0}, "400 °C": {"prefactor_THz": 38.0, "log10_of_the_rate_per_second": {"r²SCAN": 6.7, "HSE06": 6.4, "DD-PBE0": 6.3, "HISS": 6.1, "HSE06, relaxed": 6.4}, "range_in_decades": 0.6, "H's_rate_over_D's": 1.0}}}, {"hop": "the proton moves to another O", "saddles_on_the_way": 2, "at_the_highest": "a rearrangement on the way", "H_moves_Å": [1.86], "film's_change": {"furthest_move": "O by 1.05 Å", "move_over_0.5_Å": "2 O", "bonds_broken": "2 Zn–O", "bonds_made": "2 Zn–O"}, "saddle": {"its_unstable_mode_moves_most": "H", "hydrogen": [{"nearest_O_Å": 0.976, "next_O_Å": 2.46, "between_those_O_Å": 3.36, "nearest_O's_metals": "Zn at 2.06 Å (4 O), In at 2.22 Å (5 O), Zn at 2.42 Å (5 O)", "Bader_charge_e": 0.55}], "atoms_within_3.5_Å_of_the_moving_H_xyz": "H 0.00 0.00 0.00; O -0.87 -0.35 0.28; Zn -0.85 -1.18 -1.61; Zn -0.09 1.94 1.01; O 2.23 -0.20 -1.04; In -0.23 -2.24 1.27; O -0.83 1.51 -1.94; O 1.27 1.18 2.08; O 0.31 -2.64 -0.79; O 1.76 -1.70 1.38; Zn 2.67 0.17 1.02; Zn 2.26 -2.14 -0.54; Zn -2.96 0.52 1.14; O -1.90 2.29 1.29; Zn 0.40 -0.11 3.30; O -0.07 -0.80 -3.30", "imaginary_wavenumber_cm⁻¹": 134}, "end": {"hydrogen_is": "a hydroxyl", "hydrogen": [{"nearest_O_Å": 0.994, "next_O_Å": 1.83, "between_those_O_Å": 2.83, "nearest_O's_metals": "Zn at 2.03 Å (4 O), Zn at 2.03 Å (4 O), In at 2.29 Å (5 O)", "Bader_charge_e": 0.59}]}, "end_over_the_start_eV": {"r²SCAN": 0.77, "HSE06": 0.81, "DD-PBE0": 0.81, "HISS": 0.91, "HSE06, relaxed": 0.81}, "barrier_eV": {"r²SCAN": 0.97, "HSE06": 1.02, "DD-PBE0": 1.02, "HISS": 1.08, "HSE06, relaxed": 1.02}, "barrier's_range_across_methods": {"eV": 0.12, "percent_of_their_mean": 12}, "zero-point_change_eV": -0.03, "rates": {"100 °C": {"prefactor_THz": 52.0, "log10_of_the_rate_per_second": {"r²SCAN": 0.7, "HSE06": 0.0, "DD-PBE0": -0.1, "HISS": -0.9, "HSE06, relaxed": 0.0}, "range_in_decades": 1.6, "H's_rate_over_D's": 1.1}, "250 °C": {"prefactor_THz": 49.0, "log10_of_the_rate_per_second": {"r²SCAN": 4.4, "HSE06": 3.9, "DD-PBE0": 3.8, "HISS": 3.2, "HSE06, relaxed": 3.9}, "range_in_decades": 1.1, "H's_rate_over_D's": 1.0}, "400 °C": {"prefactor_THz": 48.0, "log10_of_the_rate_per_second": {"r²SCAN": 6.5, "HSE06": 6.1, "DD-PBE0": 6.0, "HISS": 5.6, "HSE06, relaxed": 6.1}, "range_in_decades": 0.9, "H's_rate_over_D's": 1.0}}}, {"hop": "the proton moves to another O", "saddles_on_the_way": 4, "H_moves_Å": [5.47], "film's_change": {"furthest_move": "O by 1.05 Å", "move_over_0.5_Å": "1 O and 1 Zn", "bonds_broken": "2 Zn–O", "bonds_made": "2 Zn–O"}, "saddle": {"its_unstable_mode_moves_most": "H", "hydrogen": [{"nearest_O_Å": 1.159, "next_O_Å": 1.27, "between_those_O_Å": 2.41, "nearest_O's_metals": "Zn at 1.96 Å (4 O), Zn at 2.00 Å (4 O), In at 2.18 Å (6 O)", "Bader_charge_e": 0.59}], "atoms_within_3.5_Å_of_the_moving_H_xyz": "H 0.00 0.00 0.00; O 0.11 -0.48 1.05; O 0.09 0.41 -1.19; In 1.13 -1.85 -0.31; Zn -1.78 1.19 -0.62; Zn 1.59 0.71 1.55; Zn -1.17 0.53 2.20; Zn 1.01 2.20 -1.09; O -2.81 -0.73 -0.45; O 0.23 1.91 2.39; O -0.70 2.98 -0.41; Zn 0.38 -0.26 -3.05; O 2.45 1.91 0.31; O -0.59 -3.06 -0.49; O 3.01 -1.03 -0.29; O -2.52 1.62 1.18; O 1.50 -1.90 -2.43", "imaginary_wavenumber_cm⁻¹": 578}, "end": {"hydrogen_is": "a hydroxyl", "hydrogen": [{"nearest_O_Å": 0.98, "next_O_Å": 2.19, "between_those_O_Å": 3.16, "nearest_O's_metals": "Zn at 2.13 Å (4 O), Zn at 2.20 Å (4 O), Zn at 2.30 Å (5 O), In at 2.34 Å (6 O)", "Bader_charge_e": 0.57}]}, "end_over_the_start_eV": {"r²SCAN": 0.67, "HSE06": 0.8, "DD-PBE0": 0.8, "HISS": 0.99, "HSE06, relaxed": 0.79}, "barrier_eV": {"r²SCAN": 0.98, "HSE06": 1.05, "DD-PBE0": 1.06, "HISS": 1.25, "HSE06, relaxed": 1.05}, "barrier's_range_across_methods": {"eV": 0.27, "percent_of_their_mean": 25}, "zero-point_change_eV": -0.16, "other_saddles_that_slow_it": [{"over_r²SCAN's_highest_eV": {"r²SCAN": -0.09, "HSE06": -0.09, "DD-PBE0": -0.09, "HISS": -0.1}, "imaginary_wavenumber_cm⁻¹": 127, "zero-point_change_eV": -0.09, "prefactor_THz": {"100 °C": 360.0, "250 °C": 260.0, "400 °C": 230.0}}, {"over_r²SCAN's_highest_eV": {"r²SCAN": -0.14, "HSE06": -0.16, "DD-PBE0": -0.17, "HISS": -0.27}, "imaginary_wavenumber_cm⁻¹": 238, "zero-point_change_eV": -0.06, "prefactor_THz": {"100 °C": 110.0, "250 °C": 90.0, "400 °C": 83.0}}], "rates": {"100 °C": {"prefactor_THz": 1900.0, "log10_of_the_rate_per_second": {"r²SCAN": 1.8, "HSE06": 0.9, "DD-PBE0": 0.7, "HISS": -1.7, "HSE06, relaxed": 0.9}, "range_in_decades": 3.5, "H's_rate_over_D's": 2.3}, "250 °C": {"prefactor_THz": 640.0, "log10_of_the_rate_per_second": {"r²SCAN": 5.1, "HSE06": 4.5, "DD-PBE0": 4.4, "HISS": 2.7, "HSE06, relaxed": 4.5}, "range_in_decades": 2.5, "H's_rate_over_D's": 1.8}, "400 °C": {"prefactor_THz": 360.0, "log10_of_the_rate_per_second": {"r²SCAN": 7.0, "HSE06": 6.5, "DD-PBE0": 6.4, "HISS": 5.1, "HSE06, relaxed": 6.5}, "range_in_decades": 1.9, "H's_rate_over_D's": 1.6}}, "notes": ["Its rates, and H's over D's (in r²SCAN), count the other saddles given too, while the barrier and the prefactor beside them are those of r²SCAN's highest alone. A height over it is from single points at both saddles, as the search left them, with spin tested only at a narrow gap. Relaxed HSE06 takes HSE06's."]}, {"hop": "the proton moves to another O", "saddles_on_the_way": 3, "H_moves_Å": [3.26], "film's_change": {"furthest_move": "O by 1.01 Å", "move_over_0.5_Å": "1 O", "bonds_broken": "1 In–O and 1 Zn–O", "bonds_made": "1 Zn–O"}, "saddle": {"its_unstable_mode_moves_most": "H", "hydrogen": [{"nearest_O_Å": 1.215, "next_O_Å": 1.22, "between_those_O_Å": 2.43, "nearest_O's_metals": "Zn at 1.99 Å (4 O), Zn at 2.02 Å (4 O), In at 2.17 Å (5 O)", "Bader_charge_e": 0.6}], "atoms_within_3.5_Å_of_the_moving_H_xyz": "H 0.00 0.00 0.00; O 1.07 -0.34 0.47; O -1.11 0.34 -0.35; Zn -1.14 0.51 1.63; Zn 1.30 -1.22 -1.30; Zn -0.67 1.81 -1.62; Zn 1.86 1.46 0.91; O 1.28 1.51 -1.70; In -2.04 -1.57 -0.58; O 0.13 2.17 1.58; O -0.38 -2.29 -1.62; O -1.99 -1.39 1.58; In 1.67 -2.17 1.48", "imaginary_wavenumber_cm⁻¹": 737}, "end": {"hydrogen_is": "a hydroxyl", "hydrogen": [{"nearest_O_Å": 0.984, "next_O_Å": 1.79, "between_those_O_Å": 2.68, "nearest_O's_metals": "Zn at 2.05 Å (5 O), In at 2.19 Å (5 O), Zn at 2.23 Å (5 O)", "Bader_charge_e": 0.58}]}, "end_over_the_start_eV": {"r²SCAN": 0.85, "HSE06": 0.91, "DD-PBE0": 0.92, "HISS": 1.08, "HSE06, relaxed": 0.91}, "barrier_eV": {"r²SCAN": 1.07, "HSE06": 1.14, "DD-PBE0": 1.15, "HISS": 1.33, "HSE06, relaxed": 1.14}, "barrier's_range_across_methods": {"eV": 0.26, "percent_of_their_mean": 23}, "zero-point_change_eV": -0.18, "other_saddles_that_slow_it": [{"over_r²SCAN's_highest_eV": {"r²SCAN": -0.23, "HSE06": -0.25, "DD-PBE0": -0.26, "HISS": -0.36}, "imaginary_wavenumber_cm⁻¹": 238, "zero-point_change_eV": -0.06, "prefactor_THz": {"100 °C": 110.0, "250 °C": 90.0, "400 °C": 83.0}}], "rates": {"100 °C": {"prefactor_THz": 21000.0, "log10_of_the_rate_per_second": {"r²SCAN": 1.8, "HSE06": 0.9, "DD-PBE0": 0.7, "HISS": -1.7, "HSE06, relaxed": 0.9}, "range_in_decades": 3.5, "H's_rate_over_D's": 3.2}, "250 °C": {"prefactor_THz": 6000.0, "log10_of_the_rate_per_second": {"r²SCAN": 5.3, "HSE06": 4.7, "DD-PBE0": 4.6, "HISS": 2.9, "HSE06, relaxed": 4.7}, "range_in_decades": 2.4, "H's_rate_over_D's": 2.1}, "400 °C": {"prefactor_THz": 3200.0, "log10_of_the_rate_per_second": {"r²SCAN": 7.3, "HSE06": 6.8, "DD-PBE0": 6.7, "HISS": 5.5, "HSE06, relaxed": 6.8}, "range_in_decades": 1.8, "H's_rate_over_D's": 1.7}}, "notes": ["Its prefactor is unusually large, as the modes are much softer at the saddle. The harmonic rate may be too high.", "Its rates, and H's over D's (in r²SCAN), count the other saddle given too, while the barrier and the prefactor beside them are those of r²SCAN's highest alone. A height over it is from single points at both saddles, as the search left them, with spin tested only at a narrow gap. Relaxed HSE06 takes HSE06's."]}, {"hop": "the proton moves to another O", "saddles_on_the_way": 2, "at_the_highest": "H turns on its O", "H_moves_Å": [3.25], "film's_change": {"furthest_move": "Zn by 1.22 Å", "move_over_0.5_Å": "1 Zn and 1 O", "bonds_broken": "2 Zn–O", "bonds_made": "4 Zn–O"}, "saddle": {"its_unstable_mode_moves_most": "H", "hydrogen": [{"nearest_O_Å": 0.97, "next_O_Å": 2.1, "between_those_O_Å": 2.99, "nearest_O's_metals": "Zn at 2.02 Å (5 O), Zn at 2.07 Å (5 O), In at 2.18 Å (5 O)", "Bader_charge_e": 0.57}], "atoms_within_3.5_Å_of_the_moving_H_xyz": "H 0.00 0.00 0.00; O -0.85 0.35 -0.31; O 1.51 -1.46 -0.02; Zn 2.19 0.38 0.09; Zn -1.65 0.51 1.54; O -0.49 -1.19 2.12; In -0.88 -0.62 -2.26; Zn -0.50 -2.48 0.66; O 1.76 1.00 1.86; Zn -1.48 2.23 -0.91; O -1.35 -2.29 -1.05; O 1.96 1.90 -1.15; Zn 1.44 -0.86 2.46; O 1.14 -0.68 -2.84; O -0.74 1.49 -2.71; O -1.59 2.65 1.01; O -3.11 -0.88 1.04; Zn 2.47 -1.57 -1.74", "imaginary_wavenumber_cm⁻¹": 74}, "end": {"hydrogen_is": "a hydroxyl", "hydrogen": [{"nearest_O_Å": 1.017, "next_O_Å": 1.64, "between_those_O_Å": 2.66, "nearest_O's_metals": "Zn at 2.04 Å (5 O), Zn at 2.19 Å (5 O), In at 2.23 Å (5 O), Zn at 2.31 Å (4 O)", "Bader_charge_e": 0.63}]}, "end_over_the_start_eV": {"r²SCAN": 0.51, "HSE06": 0.55, "DD-PBE0": 0.55, "HISS": 0.62, "HSE06, relaxed": 0.55}, "barrier_eV": {"r²SCAN": 1.29, "HSE06": 1.35, "DD-PBE0": 1.36, "HISS": 1.45}, "barrier's_range_across_methods": {"eV": 0.16, "percent_of_their_mean": 11}, "zero-point_change_eV": -0.06, "other_saddles_that_slow_it": [{"over_r²SCAN's_highest_eV": {"r²SCAN": -0.05, "HSE06": -0.04, "DD-PBE0": -0.04, "HISS": -0.04}, "imaginary_wavenumber_cm⁻¹": 72, "zero-point_change_eV": -0.03, "prefactor_THz": {"100 °C": 23.0, "250 °C": 23.0, "400 °C": 23.0}}], "rates": {"100 °C": {"prefactor_THz": 70.0, "log10_of_the_rate_per_second": {"r²SCAN": -3.8, "HSE06": -4.7, "DD-PBE0": -4.7, "HISS": -6.0}, "range_in_decades": 2.2, "H's_rate_over_D's": 1.1}, "250 °C": {"prefactor_THz": 60.0, "log10_of_the_rate_per_second": {"r²SCAN": 1.1, "HSE06": 0.5, "DD-PBE0": 0.4, "HISS": -0.5}, "range_in_decades": 1.5, "H's_rate_over_D's": 1.0}, "400 °C": {"prefactor_THz": 57.0, "log10_of_the_rate_per_second": {"r²SCAN": 3.8, "HSE06": 3.3, "DD-PBE0": 3.3, "HISS": 2.6}, "range_in_decades": 1.2, "H's_rate_over_D's": 1.0}}, "notes": ["At the saddle, a run in relaxed HSE06 failed.", "Its rates, and H's over D's (in r²SCAN), count the other saddle given too, while the barrier and the prefactor beside them are those of r²SCAN's highest alone. A height over it is from single points at both saddles, as the search left them, with spin tested only at a narrow gap."]}, {"hop": "the proton moves to another O", "saddles_on_the_way": 1, "H_moves_Å": [1.91], "film's_change": {"furthest_move": "O by 1.17 Å", "move_over_0.5_Å": "2 O and 2 Zn", "bonds_broken": "2 Zn–O", "bonds_made": "2 Zn–O"}, "saddle": {"its_unstable_mode_moves_most": "H", "hydrogen": [{"nearest_O_Å": 1.219, "next_O_Å": 1.23, "between_those_O_Å": 2.36, "nearest_O's_metals": "Zn at 1.97 Å (4 O), Zn at 2.01 Å (5 O), Zn at 2.02 Å (4 O)", "Bader_charge_e": 0.6}], "atoms_within_3.5_Å_of_the_moving_H_xyz": "H 0.00 0.00 0.00; O -0.53 -0.33 -1.05; O 0.04 0.78 0.95; Zn -1.15 1.46 -0.50; Zn -0.89 -0.55 2.01; Zn 0.81 0.34 -2.40; Zn 2.59 -0.59 -0.27; O 2.07 1.18 -1.24; O 1.64 -2.20 0.18; Zn 1.74 1.57 1.52; Zn -1.45 -1.04 -2.68; O 2.81 -0.03 1.59; O -1.81 -2.23 1.49; O -0.45 3.05 -1.30; Zn 1.10 -2.71 -1.62; Zn -1.56 -3.01 -0.29; Zn 1.93 -1.77 2.21; O 0.54 -0.81 3.32", "imaginary_wavenumber_cm⁻¹": 1103}, "end": {"hydrogen_is": "a hydroxyl", "hydrogen": [{"nearest_O_Å": 0.978, "next_O_Å": 1.9, "between_those_O_Å": 2.78, "nearest_O's_metals": "Zn at 2.00 Å (4 O), Zn at 2.06 Å (4 O), Zn at 2.09 Å (4 O)", "Bader_charge_e": 0.57}]}, "end_over_the_start_eV": {"r²SCAN": 0.54, "HSE06": 0.6, "DD-PBE0": 0.61, "HISS": 0.66, "HSE06, relaxed": 0.6}, "barrier_eV": {"r²SCAN": 1.3, "HSE06": 1.33, "DD-PBE0": 1.34, "HISS": 1.42, "HSE06, relaxed": 1.33}, "barrier's_range_across_methods": {"eV": 0.12, "percent_of_their_mean": 9}, "zero-point_change_eV": -0.13, "rates": {"100 °C": {"prefactor_THz": 1100.0, "log10_of_the_rate_per_second": {"r²SCAN": -2.5, "HSE06": -2.9, "DD-PBE0": -3.1, "HISS": -4.2, "HSE06, relaxed": -2.9}, "range_in_decades": 1.7, "H's_rate_over_D's": 5.7}, "250 °C": {"prefactor_THz": 280.0, "log10_of_the_rate_per_second": {"r²SCAN": 1.9, "HSE06": 1.6, "DD-PBE0": 1.5, "HISS": 0.7, "HSE06, relaxed": 1.6}, "range_in_decades": 1.2, "H's_rate_over_D's": 3.2}, "400 °C": {"prefactor_THz": 140.0, "log10_of_the_rate_per_second": {"r²SCAN": 4.4, "HSE06": 4.2, "DD-PBE0": 4.1, "HISS": 3.5, "HSE06, relaxed": 4.2}, "range_in_decades": 0.9, "H's_rate_over_D's": 2.5}}}]}, {"charge": "−1", "start": {"hydrogen_is": "H on metal", "hydrogen": [{"nearest_O_Å": 2.274, "its_metals": "Zn at 1.61 Å (3 O), Zn at 1.65 Å (3 O)", "Bader_charge_e": -0.42}]}, "search": "22 relaxations at neighbouring places, 14 NEBs and 18 saddles", "ionising": "It can give electrons to the conduction band, as it becomes a hydroxyl. In r²SCAN the lowest such way found has its top 0.76 eV over the start. That is only an upper bound, and has no rate, since the band lies well over its true edge at this k-point.", "hops": [{"hop": "H moves among the metals", "saddles_on_the_way": 1, "H_moves_Å": [3.02], "film's_change": {"furthest_move": "O by 0.51 Å", "move_over_0.5_Å": "1 O", "bonds_made": "1 Zn–O"}, "saddle": {"its_unstable_mode_moves_most": "H", "hydrogen": [{"nearest_O_Å": 2.254, "its_metals": "Zn at 1.68 Å (3 O), Zn at 1.74 Å (4 O)", "Bader_charge_e": -0.42}], "atoms_within_3.5_Å_of_the_moving_H_xyz": "H 0.00 0.00 0.00; Zn -0.85 0.00 -1.45; Zn 0.94 -0.75 1.27; O 1.77 -1.32 -0.47; O -1.83 1.32 -0.30; Zn 2.11 0.45 -1.18; O -1.06 -0.82 2.08; Zn -2.02 -1.53 0.63; In -1.42 1.35 1.84; O 0.73 0.25 -2.63; O 0.27 2.65 1.67; O 1.84 0.03 2.73; O -1.05 -3.22 0.27; O -1.91 -1.39 -2.48; O 2.50 2.29 -0.78", "imaginary_wavenumber_cm⁻¹": 309}, "end": {"hydrogen_is": "H on metal", "hydrogen": [{"nearest_O_Å": 2.374, "its_metals": "Zn at 1.70 Å (4 O), Zn at 1.73 Å (4 O)", "Bader_charge_e": -0.44}]}, "end_over_the_start_eV": {"r²SCAN": 0.27, "HSE06": 0.38, "DD-PBE0": 0.38, "HISS": 0.51, "HSE06, relaxed": 0.37}, "barrier_eV": {"r²SCAN": 0.71, "HSE06": 0.8, "DD-PBE0": 0.81, "HISS": 0.93, "HSE06, relaxed": 0.8}, "barrier's_range_across_methods": {"eV": 0.22, "percent_of_their_mean": 28}, "zero-point_change_eV": -0.09, "rates": {"100 °C": {"prefactor_THz": 250.0, "log10_of_the_rate_per_second": {"r²SCAN": 4.8, "HSE06": 3.6, "DD-PBE0": 3.5, "HISS": 1.8, "HSE06, relaxed": 3.6}, "range_in_decades": 3.0, "H's_rate_over_D's": 1.9}, "250 °C": {"prefactor_THz": 150.0, "log10_of_the_rate_per_second": {"r²SCAN": 7.4, "HSE06": 6.5, "DD-PBE0": 6.4, "HISS": 5.2, "HSE06, relaxed": 6.5}, "range_in_decades": 2.2, "H's_rate_over_D's": 1.6}, "400 °C": {"prefactor_THz": 120.0, "log10_of_the_rate_per_second": {"r²SCAN": 8.8, "HSE06": 8.1, "DD-PBE0": 8.0, "HISS": 7.1, "HSE06, relaxed": 8.1}, "range_in_decades": 1.7, "H's_rate_over_D's": 1.5}}}, {"hop": "H moves among the metals", "saddles_on_the_way": 1, "H_moves_Å": [3.74], "film's_change": {"furthest_move": "O by 0.62 Å", "move_over_0.5_Å": "1 O and 2 Zn", "bonds_broken": "3 Zn–O", "bonds_made": "2 Zn–O"}, "saddle": {"its_unstable_mode_moves_most": "H", "hydrogen": [{"nearest_O_Å": 2.181, "its_metals": "Zn at 1.56 Å (3 O), Zn at 2.13 Å (5 O), In at 2.30 Å (6 O)", "Bader_charge_e": -0.41}], "atoms_within_3.5_Å_of_the_moving_H_xyz": "H 0.00 0.00 0.00; Zn 0.05 1.54 0.27; Zn -2.10 -0.28 0.20; O 1.55 -1.52 -0.14; In 0.68 -1.02 -1.94; Zn 0.36 -2.11 1.23; O -1.50 -1.05 -1.70; O -1.76 1.74 -0.60; O -1.53 -2.12 0.77; O 1.28 1.83 1.73; O 0.37 1.09 -2.75; Zn 1.85 0.03 2.54; O -2.32 0.16 2.13; In -1.79 0.89 -2.55; Zn 1.69 2.26 -1.74; O 0.81 -1.50 3.03", "imaginary_wavenumber_cm⁻¹": 121}, "end": {"hydrogen_is": "H on metal", "hydrogen": [{"nearest_O_Å": 2.293, "its_metals": "Zn at 1.66 Å (3 O), Zn at 1.83 Å (4 O)", "Bader_charge_e": -0.42}]}, "end_over_the_start_eV": {"r²SCAN": 0.21, "HSE06": 0.24, "DD-PBE0": 0.25, "HISS": 0.25, "HSE06, relaxed": 0.24}, "barrier_eV": {"r²SCAN": 0.91, "HSE06": 0.95, "DD-PBE0": 0.95, "HISS": 1.01, "HSE06, relaxed": 0.94}, "barrier's_range_across_methods": {"eV": 0.1, "percent_of_their_mean": 11}, "zero-point_change_eV": -0.06, "rates": {"100 °C": {"prefactor_THz": 76.0, "log10_of_the_rate_per_second": {"r²SCAN": 1.6, "HSE06": 1.1, "DD-PBE0": 1.0, "HISS": 0.3, "HSE06, relaxed": 1.2}, "range_in_decades": 1.4, "H's_rate_over_D's": 1.5}, "250 °C": {"prefactor_THz": 59.0, "log10_of_the_rate_per_second": {"r²SCAN": 5.0, "HSE06": 4.7, "DD-PBE0": 4.6, "HISS": 4.1, "HSE06, relaxed": 4.7}, "range_in_decades": 1.0, "H's_rate_over_D's": 1.3}, "400 °C": {"prefactor_THz": 52.0, "log10_of_the_rate_per_second": {"r²SCAN": 6.9, "HSE06": 6.6, "DD-PBE0": 6.6, "HISS": 6.2, "HSE06, relaxed": 6.7}, "range_in_decades": 0.7, "H's_rate_over_D's": 1.2}}}]}], "note_on_the_runs": "A run of rough relaxations has up to four, with the time of all and the steps of the longest.", "run_times": ["rough r²SCAN relaxations of a search, in our DFT code, 10 runs (154 atoms): 71 to 413 s each on 8 vCPUs (AMD EPYC).", "rough r²SCAN bands, with their saddles and descents, in our DFT code, 52 runs (154 atoms): 111 to 1,806 s each on 8 vCPUs (AMD EPYC, Intel Xeon).", "a rough r²SCAN saddle and its descents, in our DFT code, 4 runs (154 atoms): 269 to 714 s each on 4 vCPUs (AMD EPYC 9755, Intel Xeon).", "r²SCAN saddle search and single point, in our DFT code, 9 runs (154 atoms): 176 to 864 s each on 8 vCPUs (AMD EPYC, AMD EPYC 9755, Intel Xeon).", "single points in HSE06, DD-PBE0, HISS, with the search for lower states, in our DFT code, 6 runs (154 atoms): 35 to 40 s each on one H100.", "HSE06 saddle search and single point, in our DFT code, 3 runs (154 atoms): 24 to 25 s each on one H100.", "r²SCAN relaxation and single point, in our DFT code, 8 runs (154 atoms): 119 to 372 s each on 8 vCPUs (AMD EPYC, AMD EPYC 9755).", "HSE06 relaxation and single point, in our DFT code, 3 runs (154 atoms): 21 to 22 s each on one H100.", "the whole cell's rough r²SCAN force constants, by finite differences, in our DFT code, 7 runs (154 atoms): 130 to 144 s each on one H200.", "the whole cell's rough r²SCAN force constants, by finite differences, in our DFT code, 6 runs (154 atoms): 150 to 163 s each on one H100.", "single points in HSE06, DD-PBE0, HISS, with the search for lower states, in our DFT code, 10 runs (154 atoms): 33 to 47 s each on one H200.", "HSE06 saddle search and single point, in our DFT code, 4 runs (154 atoms): 21 to 23 s each on one H200.", "HSE06 relaxation and single point, in our DFT code, 5 runs (154 atoms): 18 to 20 s each on one H200.", "single points in r²SCAN, HSE06, DD-PBE0, HISS, with the search for lower states, in our DFT code, 6 runs (154 atoms): 38 to 75 s each on one H100."]}